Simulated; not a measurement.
{"property": "binding of a point defect to a dislocation", "host": "SiC", "host_structure": "zinc-blende", "dislocation": "Lomer edge dislocation", "burgers_vector": "1/2⟨110⟩, 3.08 Å long", "line": "⟨110⟩", "glide_plane": "{001}", "core": "C core", "form": "5/7 ring (rings as seen along the line)", "defect": "B in place of Si", "series": ["Substitutes for Si, and its vacancy, at the Lomer edge dislocation (C core) in 3C-SiC, by defect", "B in place of Si at the dislocations of 3C-SiC, by dislocation"], "definition": "The defect's energy in the perfect crystal less that at its best place found at the core, each over the same cell without it, so that a positive value means attraction. The defect is defined by the atoms added and removed, and may take any shape. The main value has the Fermi level at the middle of each method's own gap, and on each side the charge that HSE06 makes stable there, among those found. The cores' own bands keep their filling.", "cell": "A periodic cell of 560 atoms, 12.3 Å long along the line, has two straight dislocations of opposite sign. Each lies 15 Å from the nearest other, and the cell was strained to cancel its mean stress, except along the line. The two cores are chemically unlike. One dislocation takes the defect.", "method": "Plane-wave PAW DFT in our DFT code, at 0 K, with no vibrations or spin–orbit coupling. Every run has a cutoff of 330 eV (the middle of its fade, and below the program's default for many elements) and Gaussian smearing of 0.01 eV. r²SCAN relaxed the structures, at its own lattice. The values in HSE06 and a dielectric-dependent r²SCAN hybrid (15.3% exact exchange, which is 1/ε∞ in r²SCAN) are single points on those. Each supercell's energy follows our DFT code's search for lower electronic states, magnetic ones included. The reference is a perfect supercell of 576 atoms with the same length along the line. Forces are under 0.02 eV/Å, at the k-point (¼, ¼, ¼). Charged cells have Kumagai and Oba's correction, with r²SCAN's static permittivity (a mean of 9.8), and the two cells are aligned by the potential at the atoms farthest from the cores. A charge counts only where our own test finds its carriers bound to the defect, and not spread through the cell or along a core. A carrier that only a hybrid's own relaxation would trap is missed.", "search": "At the core the learned potential PET-MAD made 55 relaxations, from unlike sites and from random leaps. At each charge of the main search another learned potential relaxed 34 starts. DFT relaxed 14 structures: the lowest of those and some sites picked for their strain or bonding, and at other charges its own lowest and some with a bond opened. The perfect crystal was searched likewise, with 9 in DFT.", "known_errors": "This kind of calculation missed its small check against measurements. In Si, r²SCAN binds neutral O 44% and neutral B 90% more strongly than measured, and neutral Au 53% more weakly, though measurements average over sites. A weaker check of sites, mostly against images of nitride alloys, passed with 9 of 10: in eight cases in GaN, AlN and diamond (four from one experiment) r²SCAN puts the solute on the observed side of the core, as its size alone would, and in GaN it picks the dislocation that gathers more Al, but not the one that gathers more Mg. Binding energies in other hosts, and the charge levels, are unchecked. In 15 repeats, a cell with 1.8 times the atoms changed r²SCAN's binding by 0.025 eV (3%) on average, and by up to 0.08 eV (20%) for a charged dopant in GaAs. In 5, a longer line changed it by 0.016 eV (1%) on average. In 29 random cases, two searches from different seeds, one twice as wide and neither with exchanges of atoms, gave main values within 0.05 eV in 25. For a vacancy and an interstitial in SiC they differed by 0.6 and 0.7 eV (19 and 66%). In 6 cases the energy at some charge differed by over 0.1 eV, so the other charges and the levels are less sure. On 67 bindings in 14 semiconductors, r²SCAN in VASP differed by 0.024 eV (2%) on average, and at most by 0.18 eV (43%), for Cu in InP. That leaves out five in which VASP ended in another spin state, and those in which it gave no value. In 58 tests of r²SCAN, PBEsol and RPBE on small cells, these settings gave forces within 0.5% of those at 600 eV with the default cores.", "doubts": ["Some of these results are doubtful; see the notes after them."], "charge": {"at_the_core": 0, "in_the_perfect_crystal": -1}, "binding_energy_eV": {"r²SCAN": 1.08, "HSE06": 1.11, "dielectric-dependent r²SCAN hybrid": 1.17}, "agreement": "All find attraction. They span 0.09 eV, or 8% of their mean size.", "by_charge": {"+3": {"r²SCAN at the core": "leaves holes in a band", "r²SCAN in the perfect crystal": "leaves holes in a band"}, "+1": {"r²SCAN at the core": "3 C at 1.54–1.66 Å, 0.0 μB", "r²SCAN in the perfect crystal": "4 C at 1.73–1.84 Å, 0.0 μB", "binding_eV": {"r²SCAN": 2.37, "HSE06": 2.92}}, "0": {"r²SCAN at the core": "3 C at 1.54–1.66 Å, 1.0 μB", "r²SCAN in the perfect crystal": "3 C at 1.66 Å, 1.0 μB", "binding_eV": {"r²SCAN": 1.81, "HSE06": 1.83}}, "−1": {"r²SCAN at the core": "4 C at 1.61–1.79 Å, 0.0 μB", "r²SCAN in the perfect crystal": "4 C at 1.77 Å, 0.0 μB", "binding_eV": {"r²SCAN": 1.06, "HSE06": 1.03}}}, "charge_levels": {"about": "Transitions between the charges that count, in eV above the perfect crystal's valence edge, so with no shallow, hydrogen-like ones. HSE06 has only the charges that r²SCAN makes stable in or near its gap, at the core or in the crystal. The core's are given only within the window in which the clean core stays neutral, as judged by the clean array's bands and by opening a bond to trap two carriers.", "r²SCAN": {"crystal's_gap": 1.72, "in_the_perfect_crystal": {"+1/0": 0.01, "0/−1": 0.13}, "window": [0.34, 1.66], "at_the_core": {"+1/0": 0.56, "0/−1": 0.88}, "binding_eV_with_the_Fermi_level_at_the_window's_ends": [1.82, 1.06]}, "HSE06": {"crystal's_gap": 2.23, "in_the_perfect_crystal": {"0/−1": 0.39}, "window": [0.34, 2.18], "at_the_core": {"+1/0": 0.91, "0/−1": 1.19}, "binding_eV_with_the_Fermi_level_at_the_window's_ends": [2.4, 1.03]}}, "by_place": {"about": "r²SCAN's binding at each unlike place that it relaxed, with the charge −1 there and in the perfect crystal. ", "columns": ["x from the core's middle (Å)", "y", "the clean site's volume (% over the crystal's)", "nearest atoms", "binding (eV)"], "rows": [[1.2, 1.5, -6.4, "4 C at 1.61–1.79 Å", 1.06], [0.0, 3.7, -10.2, "4 C at 1.68–1.70 Å", 0.86], [4.0, 1.2, 0.1, "4 C at 1.62–1.90 Å", 0.2], [7.5, 5.5, 0.0, "4 C at 1.71–1.82 Å", 0.02, "between the dislocations"], [-0.3, -3.4, 19.8, "3 C at 1.69–1.86 Å", -0.56]]}, "structures_in_r²SCAN": {"about": "Of the main states. Atoms are given in Å from the guest, with z along the line, and at the core y normal to {001}. The crystal's nearest neighbours are 1.89 Å apart. A Löwdin charge depends on its basis, and suits only a comparison of the two places.", "clean_core": {"period_ang": 3.08, "in_6.16_ang_of_line": {"rings_of_3_4_5_or_7_atoms": {"5": 4, "7": 4}, "atoms_without_their_four_usual_neighbours": {"C bonded to 1 C and 3 Si": 4}}, "shortest_and_longest_bonds_ang": {"Si–C": [1.79, 2.07], "C–C": [1.64, 1.64]}, "least_and_greatest_bond_angle_deg": [92, 129]}, "at_the_core": {"ang_from_the_core's_middle": 2.2, "side": "the extra half-plane's (compressed)", "clean_site's_Voronoi_volume_percent_over_the_crystal's": -6.4, "clean_site's_neighbours": {"C": 4}, "electron's_potential_energy_at_the_clean_site_over_the_far_atoms'_eV": 0.35, "nearest_atoms": "3 C at 1.54–1.66 Å", "ang_off_its_site": 0.42, "host_atoms_that_moved_over_0.3_bonds": 0, "Lowdin_charge_e": 0.16, "moment_added_to_the_cell_muB": 1.0, "guest's_Hirshfeld_moment_muB": 0.03, "atoms": ["B 0.00 0.00 0.00", "C -1.20 0.91 -0.33", "C 1.42 0.65 -0.28", "C -0.44 -1.17 1.10", "Si -2.51 -0.28 -0.35", "C -0.62 -1.40 -2.05", "Si -1.30 1.94 1.20", "Si 1.62 1.76 1.22", "C -2.07 -1.27 1.18", "Si -0.01 -0.24 2.74", "Si 2.72 -0.59 -0.32", "Si -1.28 1.92 -1.86", "Si 1.59 1.73 -1.83", "Si 0.70 -2.65 1.18", "C -2.12 -1.31 -1.92", "C 0.22 2.93 1.21", "C -1.30 0.99 2.75", "C 2.48 -1.68 1.22", "C 1.54 0.71 2.77", "Si 0.67 -2.70 -1.86"]}, "in_the_perfect_crystal": {"nearest_atoms": "4 C at 1.77 Å", "ang_off_its_site": 0.0, "host_atoms_that_moved_over_0.3_bonds": 0, "Lowdin_charge_e": 0.1, "moment_added_to_the_cell_muB": 0.0, "charge_correction_eV": 0.1, "atoms": ["B 0.00 0.00 0.00", "C -1.67 -0.59 0.00", "C 0.00 1.77 0.00", "C 0.83 -0.59 1.44", "C 0.83 -0.59 -1.44", "Si -0.87 2.47 -1.51", "Si -0.87 2.47 1.51", "Si -2.62 0.00 1.51", "Si -2.62 0.00 -1.51", "Si 1.74 2.47 0.00", "Si -1.75 -2.47 0.00", "Si 0.88 -2.47 1.52", "Si 2.62 0.00 -1.52", "Si 2.62 0.00 1.52", "Si 0.88 -2.47 -1.52", "Si 0.01 0.00 3.03", "Si 0.01 0.00 -3.03"]}}, "notes_on_the_results": {"doubts": ["So whatever happens over about 5 Å from a core may owe more to the cell than to a lone dislocation."]}, "run_times": ["r²SCAN relaxation of the host alone in the dipole's cell, with a search for lower electronic states, in our DFT code (560 atoms): 261 s on 16 vCPUs (AMD EPYC).", "a search of a defect's sites and shapes, with the learned potential PET-MAD, 2 runs (560 to 576 atoms): 280 to 333 s each on 16 vCPUs (AMD EPYC).", "r²SCAN relaxation of the defect in the dipole's cell, with a search for lower electronic states, in our DFT code, 14 runs (560 atoms): 18 to 53 s each on one H100.", "relaxations with a learned potential, and not DFT, 8 runs (560 to 576 atoms): 5 to 14 s each on one shared H100.", "HSE06 single point of the defect in the dipole's cell, with a search for lower electronic states, in our DFT code, 3 runs (560 atoms): 29 to 32 s each on one H100.", "HSE06 single point of the host alone in the dipole's cell, with a search for lower electronic states, in our DFT code (560 atoms): 32 s on one H100.", "r²SCAN relaxation of carriers that the clean core traps, in the dipole's cell, with a search for lower electronic states, in our DFT code, 2 runs (560 atoms): 290 to 336 s each on 16 vCPUs (AMD EPYC).", "dielectric-dependent r²SCAN hybrid single point of the defect in the dipole's cell, with a search for lower electronic states, in our DFT code (560 atoms): 38 s on one H100.", "dielectric-dependent r²SCAN hybrid single point of the host alone in the dipole's cell, with a search for lower electronic states, in our DFT code (560 atoms): 39 s on one H200.", "r²SCAN relaxation of the host alone in the perfect supercell, with a search for lower electronic states, in our DFT code (576 atoms): 245 s on 16 vCPUs (AMD EPYC).", "r²SCAN relaxation of the defect in the perfect supercell, with a search for lower electronic states, in our DFT code, 9 runs (576 atoms): 19 to 35 s each on one H100.", "HSE06 single point of the defect in the perfect supercell, with a search for lower electronic states, in our DFT code, 3 runs (576 atoms): 31 to 69 s each on one H100.", "HSE06 single point of the host alone in the perfect supercell, with a search for lower electronic states, in our DFT code (576 atoms): 29 s on one H200.", "dielectric-dependent r²SCAN hybrid single point of the defect in the perfect supercell, with a search for lower electronic states, in our DFT code (576 atoms): 39 s on one H100.", "dielectric-dependent r²SCAN hybrid single point of the host alone in the perfect supercell, with a search for lower electronic states, in our DFT code (576 atoms): 36 s on one H200."]}